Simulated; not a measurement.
{"material": "YNi₃ on c-BN(001)", "family": "contacts to nitride semiconductors", "design": {"semiconductor": "c-BN", "face": "(001)", "contact": "YNi3"}, "name": "YNi₃ on c-BN(001)", "semiconductor": "c-BN", "semiconductor_face": "(001)", "contact": "YNi3", "contact_structure": "relaxed from COD 2310248", "contact_space_group": "R-3m", "spin": "none, so any magnetic order is left out", "terminating_element": null, "segregated_element": null, "method": "Periodic cells of alternating semiconductor and contact, each with two interfaces and its own orientation of the contact, which takes the strain. The learned potential PET-MAD chose each cell's endings and arrangement. Our DFT code then relaxed all but the semiconductor's middle in r²SCAN (PAW, 480 eV). A barrier joins r²SCAN's Fermi level to the bulk's HSE06 band edges through the electrostatic potential in that middle, with spin–orbit coupling in the valence edge. It and the interface energy are means of the cell's two interfaces. The interface energy is against the bulk semiconductor and the strained contact, whose strain energy is the learned potential's, at the chemical potentials given, which are in the middle of any range that is left free, and against the pure element for any added atoms. That with no reservoir has each cell at the potentials that favour it least, of those that the two crystals allow. A relaxation has settled once its forces are under 0.12 eV/Å and the next step promises under 0.03 eV, or once they are under 0.35 eV/Å and two steps have gained under 0.03 eV.", "check_against_measurements": {"summary": "This method failed its comparison with measurements on such contacts. Against published electron barriers of 13 contacts on GaN and AlN, it was 1.16 eV off (root mean square), though studies of n-type and p-type layers differ by more than that among themselves. Within one study, the difference between two contacts was 1.00 eV off, which is worse than the 0.42 eV of predicting none. AlGaN₂, BN, most compounds and interface energies are unchecked. That comparison came before the search was made to favour stoichiometric faces, and a rerun of most of its cases was still worse than predicting none. The calculated gaps of GaN and AlN are 3.15 and 5.61 eV, against a measured 3.43 (Liu et al., MRS Proceedings) and 6.02 (Physical Review B 82, 075208, 2010). So these values are this method's, and aren't known to be a real contact's.", "properties": {}}, "notes": ["with one cell, the barrier is that of the arrangement found, and another search could give a different one", "every interface is clean and at 0 K; the search lets the outer 3 to 4 Å of each crystal mix, which for a reactive metal can take up most or all of the contact, as that may be only 11 Å thick", "the search is short and can miss the lowest arrangement, and the barriers have no image lowering or band bending", "the k-mesh is shifted to leave out the zone's centre, so states at a band's very edge aren't sampled; a negative barrier means that the Fermi level lies in the band, and its size is rough", "VASP supplied the band edges' small steps from the k-mesh to the true extrema, and the spin–orbit shift", "in choosing the cells, any more or less N than a stoichiometric face has was priced at whichever end of the semiconductor's range of chemical potentials favours it least"], "electron_barrier_eV": 2.88, "hole_barrier_eV": 2.9, "hse06_band_gap_eV": 5.78, "interface_energy_J_per_m2": 3.46, "interface_energy_with_no_reservoir_J_per_m2": 4.07, "values_are": "means over the cells", "cells_without_a_result": 0, "barrier_standard_error_eV": 0.31, "barrier_standard_error_is": "from the difference between a cell's two interfaces", "chemical_potentials_against_the_elements_eV": {"B": -1.32, "N": -1.32, "Y": -0.72, "Ni": -0.24}, "cells": [{"contact_face": "(10-11)", "contact_strains_percent": [3.6, -6.2], "area_angstrom2": 39.2, "formula": "B61N62Ni29Y12", "electron_barrier_eV": 2.88, "hole_barrier_eV": 2.9, "interface_energy_J_per_m2": 3.46, "rough_electron_barriers_at_the_semiconductors_upper_and_lower_faces_from_the_field_in_its_middle_eV": [2.57, 3.19], "k_mesh": [6, 4, 1], "largest_force_eV_per_angstrom": 0.315, "relaxation_settled": true, "thickest_mixed_layer_angstrom": 0.0, "contact_atoms": 41, "contact_atoms_over_3.6_angstrom_from_the_semiconductors": 29, "structure_from_the_learned_potential": {"lattice_angstrom": [[-5.11, 0.0, 0.0], [-2.555, -7.665, 0.0], [1.388, -2.708, 34.172]], "species": ["Ni", "Ni", "Ni", "Y", "Ni", "Y", "Ni", "Y", "N", "N", "N", "B", "B", "B", "B", "B", "B", "N", "N", "N", "N", "N", "N", "B", "B", "B", "B", "B", "B", "N", "N", "N", "N", "N", "N", "B", "B", "B", "B", "B", "B", "N", "N", "N", "N", "N", "N", "B", "B", "B", "B", "B", "B", "N", "N", "N", "N", "N", "N", "B", "B", "B", "B", "B", "B", "N", "N", "N", "N", "N", "N", "B", "B", "B", "B", "B", "B", "N", "N", "N", "N", "N", "N", "B", "B", "B", "B", "B", "B", "N", "N", "N", "N", "N", "N", "B", "B", "B", "B", "B", "B", "N", "N", "N", "N", "N", "N", "B", "B", "B", "B", "B", "B", "N", "N", "N", "N", "N", "N", "B", "B", "B", "B", "B", "B", "N", "N", "N", "N", "N", "B", "Y", "Ni", "Y", "Y", "Ni", "Ni", "Ni", "Ni", "Ni", "Ni", "Ni", "Ni", "Y", "Ni", "Y", "Ni", "Y", "Ni", "Ni", "Ni", "Ni", "Ni", "Ni", "Ni", "Y", "Ni", "Y", "Ni", "Y", "Ni", "Ni", "Ni", "Ni"], "cartesian_positions_angstrom": [[-2.542, -6.797, -11.306], [-5.136, -6.797, -11.306], [-3.839, -4.908, -11.03], [-1.283, -1.454, -10.235], [-3.837, -2.817, -10.078], [-6.391, -4.462, -9.928], [-3.837, -6.761, -8.956], [-3.838, -0.068, -8.941], [-1.276, -2.563, -8.264], [-3.832, -2.441, -8.251], [-6.387, -5.422, -7.997], [-2.532, -2.527, -7.469], [-5.13, -2.534, -7.466], [-5.335, -5.174, -7.045], [-2.999, -7.593, -7.029], [-2.332, -5.172, -7.049], [-4.662, -7.594, -7.033], [-5.114, -1.253, -6.378], [-5.096, -3.856, -6.383], [-2.548, -1.251, -6.379], [-2.57, -3.852, -6.387], [-2.58, -6.378, -6.213], [-5.083, -6.382, -6.21], [-3.828, -1.272, -5.47], [-3.832, -3.831, -5.445], [-1.276, -1.289, -5.432], [-6.386, -3.813, -5.426], [-6.386, -6.418, -5.322], [-3.83, -6.36, -5.29], [-3.833, -2.556, -4.556], [-1.276, -2.557, -4.543], [-3.833, -0.023, -4.497], [-6.384, -5.096, -4.503], [-1.275, -0.015, -4.489], [-3.828, -5.081, -4.478], [-5.104, -5.092, -3.59], [-5.104, -2.553, -3.632], [-2.553, -5.09, -3.589], [-2.559, -2.554, -3.633], [-2.555, -0.017, -3.595], [0.004, -0.02, -3.592], [-5.11, -3.832, -2.71], [-5.11, -1.278, -2.71], [-2.555, -3.832, -2.71], [-2.555, -1.278, -2.71], [-5.11, -6.387, -2.71], [-2.555, -6.387, -2.71], [-3.832, -6.387, -1.807], [-3.832, -3.832, -1.807], [-6.387, -6.387, -1.807], [-1.278, -3.832, -1.807], [-1.278, -1.278, -1.807], [-3.832, -1.278, -1.807], [-3.832, -5.11, -0.903], [-3.832, -2.555, -0.903], [-6.387, -5.11, -0.903], [-1.278, -2.555, -0.903], [-1.278, 0.0, -0.903], [-3.832, 0.0, -0.903], [0.0, 0.0, 0.0], [-2.555, -5.11, 0.0], [-2.555, 0.0, 0.0], [-5.11, -5.11, 0.0], [-5.11, -2.555, 0.0], [-2.555, -2.555, 0.0], [-2.555, -6.387, 0.903], [-2.555, -3.832, 0.903], [-5.11, -6.387, 0.903], [-5.11, -3.832, 0.903], [-5.11, -1.278, 0.903], [-2.555, -1.278, 0.903], [-3.832, -1.278, 1.807], [-6.387, -6.387, 1.807], [-1.278, -1.278, 1.807], [-3.832, -6.387, 1.807], [-3.832, -3.832, 1.807], [-1.278, -3.832, 1.807], [-3.832, 0.0, 2.71], [-6.387, -5.11, 2.71], [-1.278, 0.0, 2.71], [-3.832, -5.11, 2.71], [-3.832, -2.555, 2.71], [-1.278, -2.555, 2.71], [-2.555, -2.56, 3.604], [-2.554, -0.001, 3.606], [-5.108, -2.561, 3.604], [0.001, -0.001, 3.602], [-2.555, -5.111, 3.607], [-5.108, -5.111, 3.604], [-5.11, -1.281, 4.504], [-2.556, -1.282, 4.509], [-2.558, -3.834, 4.516], [-5.111, -3.839, 4.513], [-2.555, -6.39, 4.51], [-5.106, -6.386, 4.51], [-3.835, -1.279, 5.397], [-1.275, -1.279, 5.397], [-6.385, -6.387, 5.403], [-1.278, -3.831, 5.406], [-3.834, -3.836, 5.412], [-3.829, -6.384, 5.409], [-3.84, -0.006, 6.305], [-1.276, -2.549, 6.31], [-3.831, -7.666, 6.31], [-3.833, -2.555, 6.315], [-6.39, -5.11, 6.313], [-3.83, -5.112, 6.328], [-2.551, -0.023, 7.178], [-2.56, -2.54, 7.194], [-5.104, -2.533, 7.196], [-0.007, -0.023, 7.203], [-5.121, -5.109, 7.204], [-2.544, -5.117, 7.219], [-2.556, -1.271, 8.096], [-5.127, -6.393, 8.102], [-5.124, -3.83, 8.121], [-5.105, -1.278, 8.124], [-2.55, -3.863, 8.137], [-2.547, -6.38, 8.15], [-1.28, -3.542, 8.83], [-6.37, -6.701, 8.838], [-1.285, -1.213, 9.044], [-3.808, -1.304, 9.05], [-3.904, -6.375, 9.105], [-3.886, -3.859, 9.125], [-1.309, -2.562, 9.886], [-6.345, -7.663, 9.921], [-3.973, -5.109, 9.935], [-3.777, -2.557, 9.95], [-1.258, 0.007, 9.961], [-2.532, -2.74, 10.711], [-2.427, -6.145, 11.206], [-5.079, -7.581, 11.384], [-5.12, -1.512, 11.598], [-4.866, -4.678, 12.148], [-2.357, -3.504, 12.432], [-2.491, -1.418, 13.282], [-3.757, -7.136, 13.459], [-6.3, -7.138, 13.514], [-2.455, -5.184, 13.978], [-3.758, -3.156, 14.337], [-1.133, -3.152, 14.376], [-5.011, -1.203, 14.57], [-5.009, -5.519, 15.355], [-2.469, -6.846, 15.713], [-2.453, -0.993, 16.065], [-4.992, -2.822, 16.417], [-2.452, -4.156, 16.642], [-5.008, -0.776, 17.477], [-6.275, -6.514, 17.787], [-3.746, -6.514, 17.794], [-5.008, -4.497, 18.147], [-1.174, -2.498, 18.543], [-3.728, -2.499, 18.548], [-2.452, -0.568, 18.914], [-2.452, -4.871, 19.668], [-5.01, -6.131, 19.915], [-5.006, -0.345, 20.28], [-2.451, -2.243, 20.654], [-5.007, -3.48, 20.896], [-2.45, -0.157, 21.565], [-3.708, -5.872, 21.991], [-6.306, -5.871, 21.993], [-2.453, -3.86, 22.429]]}, "structure_relaxed_in_r2scan": {"lattice_angstrom": [[-5.11, 0.0, 0.0], [-2.555, -7.665, 0.0], [1.386, -2.633, 34.195]], "species": ["Ni", "Ni", "Ni", "Y", "Ni", "Y", "Ni", "Y", "N", "N", "N", "B", "B", "B", "B", "B", "B", "N", "N", "N", "N", "N", "N", "B", "B", "B", "B", "B", "B", "N", "N", "N", "N", "N", "N", "B", "B", "B", "B", "B", "B", "N", "N", "N", "N", "N", "N", "B", "B", "B", "B", "B", "B", "N", "N", "N", "N", "N", "N", "B", "B", "B", "B", "B", "B", "N", "N", "N", "N", "N", "N", "B", "B", "B", "B", "B", "B", "N", "N", "N", "N", "N", "N", "B", "B", "B", "B", "B", "B", "N", "N", "N", "N", "N", "N", "B", "B", "B", "B", "B", "B", "N", "N", "N", "N", "N", "N", "B", "B", "B", "B", "B", "B", "N", "N", "N", "N", "N", "N", "B", "B", "B", "B", "B", "B", "N", "N", "N", "N", "N", "B", "Y", "Ni", "Y", "Y", "Ni", "Ni", "Ni", "Ni", "Ni", "Ni", "Ni", "Ni", "Y", "Ni", "Y", "Ni", "Y", "Ni", "Ni", "Ni", "Ni", "Ni", "Ni", "Ni", "Y", "Ni", "Y", "Ni", "Y", "Ni", "Ni", "Ni", "Ni"], "cartesian_positions_angstrom": [[-2.528, -6.868, -11.324], [-5.143, -6.872, -11.322], [-3.843, -4.99, -11.065], [-1.281, -1.501, -10.2], [-3.836, -2.899, -10.05], [-6.401, -4.517, -9.939], [-3.835, -6.823, -9.009], [-3.836, -0.1, -8.922], [-1.282, -2.57, -8.25], [-3.838, -2.458, -8.226], [-6.391, -5.414, -7.99], [-2.536, -2.532, -7.428], [-5.138, -2.538, -7.426], [-5.328, -5.168, -7.048], [-3.022, -7.599, -7.052], [-2.342, -5.164, -7.047], [-4.646, -7.598, -7.056], [-5.125, -1.27, -6.376], [-5.106, -3.86, -6.373], [-2.547, -1.265, -6.377], [-2.567, -3.854, -6.374], [-2.6, -6.368, -6.227], [-5.068, -6.37, -6.227], [-3.836, -1.272, -5.505], [-3.836, -3.835, -5.454], [-1.282, -1.291, -5.444], [-6.391, -3.825, -5.437], [-6.388, -6.414, -5.356], [-3.834, -6.352, -5.307], [-3.835, -2.548, -4.55], [-1.277, -2.567, -4.534], [-3.834, -0.023, -4.513], [-6.389, -5.102, -4.495], [-1.278, -0.002, -4.483], [-3.83, -5.079, -4.468], [-5.106, -5.098, -3.593], [-5.109, -2.554, -3.629], [-2.558, -5.098, -3.589], [-2.558, -2.555, -3.632], [-2.553, -0.011, -3.605], [-0.004, -0.011, -3.603], [-5.11, -3.832, -2.71], [-5.11, -1.278, -2.71], [-2.555, -3.832, -2.71], [-2.555, -1.278, -2.71], [-5.11, -6.387, -2.71], [-2.555, -6.387, -2.71], [-3.832, -6.387, -1.807], [-3.832, -3.832, -1.807], [-6.387, -6.387, -1.807], [-1.278, -3.832, -1.807], [-1.278, -1.278, -1.807], [-3.832, -1.278, -1.807], [-3.832, -5.11, -0.903], [-3.832, -2.555, -0.903], [-6.387, -5.11, -0.903], [-1.278, -2.555, -0.903], [-1.278, 0.0, -0.903], [-3.832, 0.0, -0.903], [0.0, 0.0, 0.0], [-2.555, -5.11, 0.0], [-2.555, 0.0, 0.0], [-5.11, -5.11, 0.0], [-5.11, -2.555, 0.0], [-2.555, -2.555, 0.0], [-2.555, -6.387, 0.903], [-2.555, -3.832, 0.903], [-5.11, -6.387, 0.903], [-5.11, -3.832, 0.903], [-5.11, -1.278, 0.903], [-2.555, -1.278, 0.903], [-3.832, -1.278, 1.807], [-6.387, -6.387, 1.807], [-1.278, -1.278, 1.807], [-3.832, -6.387, 1.807], [-3.832, -3.832, 1.807], [-1.278, -3.832, 1.807], [-3.832, 0.0, 2.71], [-6.387, -5.11, 2.71], [-1.278, 0.0, 2.71], [-3.832, -5.11, 2.71], [-3.832, -2.555, 2.71], [-1.278, -2.555, 2.71], [-2.555, -2.558, 3.611], [-2.555, 0.001, 3.608], [-5.11, -2.56, 3.607], [-0.0, -0.004, 3.606], [-2.556, -5.112, 3.61], [-5.11, -5.111, 3.611], [-5.111, -1.283, 4.51], [-2.555, -1.277, 4.513], [-2.555, -3.837, 4.519], [-5.11, -3.835, 4.517], [-2.557, -6.392, 4.511], [-5.107, -6.388, 4.518], [-3.834, -1.274, 5.405], [-1.277, -1.289, 5.407], [-6.392, -6.383, 5.408], [-1.276, -3.839, 5.416], [-3.834, -3.838, 5.422], [-3.829, -6.395, 5.418], [-3.838, -0.001, 6.306], [-1.276, -2.559, 6.316], [-3.828, -7.676, 6.318], [-3.832, -2.553, 6.319], [-6.387, -5.113, 6.321], [-3.837, -5.118, 6.329], [-2.551, -0.03, 7.195], [-2.561, -2.54, 7.218], [-5.102, -2.533, 7.218], [-0.002, -0.026, 7.218], [-5.123, -5.114, 7.224], [-2.548, -5.118, 7.232], [-2.55, -1.276, 8.109], [-5.126, -6.4, 8.109], [-5.13, -3.828, 8.124], [-5.098, -1.275, 8.13], [-2.554, -3.863, 8.14], [-2.547, -6.384, 8.149], [-1.283, -3.561, 8.856], [-6.37, -6.684, 8.858], [-1.272, -1.222, 9.054], [-3.807, -1.297, 9.068], [-3.907, -6.394, 9.12], [-3.889, -3.859, 9.137], [-1.312, -2.568, 9.893], [-6.354, -7.649, 9.928], [-3.979, -5.121, 9.936], [-3.784, -2.554, 9.959], [-1.259, -0.007, 9.966], [-2.537, -2.749, 10.714], [-2.442, -6.177, 11.242], [-5.069, -7.553, 11.395], [-5.138, -1.529, 11.653], [-4.877, -4.673, 12.101], [-2.336, -3.477, 12.437], [-2.516, -1.383, 13.287], [-3.745, -7.12, 13.491], [-6.31, -7.108, 13.514], [-2.442, -5.158, 13.975], [-3.749, -3.135, 14.334], [-1.117, -3.105, 14.363], [-4.974, -1.18, 14.604], [-5.011, -5.498, 15.345], [-2.465, -6.805, 15.724], [-2.445, -0.967, 16.096], [-4.987, -2.826, 16.416], [-2.448, -4.141, 16.658], [-5.016, -0.763, 17.459], [-6.26, -6.512, 17.801], [-3.75, -6.502, 17.805], [-5.003, -4.486, 18.158], [-1.158, -2.49, 18.553], [-3.732, -2.48, 18.555], [-2.431, -0.559, 18.967], [-2.451, -4.862, 19.674], [-5.012, -6.112, 19.938], [-4.998, -0.342, 20.291], [-2.446, -2.244, 20.673], [-5.0, -3.479, 20.937], [-2.445, -0.142, 21.567], [-3.699, -5.853, 22.018], [-6.317, -5.854, 22.018], [-2.451, -3.859, 22.467]]}}], "notes_on_the_results": {"notes": ["the search could add or remove atoms at the chemical potentials given, as if from a reservoir, and the interface energy includes what that gained; had the two crystals been their only source, with pure elements left over, the same cells would give 4.07 J/m², or less if those elements reacted in turn"]}, "run_times": ["structure search with the learned potential PET-MAD (164 atoms): 1,003 s on 16 vCPUs (AMD EPYC).", "r²SCAN relaxation in our DFT code (164 atoms): 217 s on 16 vCPUs (AMD EPYC).", "r²SCAN single point in our DFT code (164 atoms): 1,216 s on 16 vCPUs (AMD EPYC)."]}